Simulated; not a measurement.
{"series": "Al0.67Sc0.33N with n Ga on cation sites, in a cell of 48 formula units, stress-free", "what_changes": "the number n", "about": "These values are gathered from the members' own records, and the series may have further members that aren't given here. A pair of members is compared in the methods that have both. The methods disagree on it if two put it in opposite orders, each by more than any stated margin, and it's otherwise too close to tell if one is within that margin. Signs are counted likewise. A percentage is null where the mean size is within the margin. Agreement between methods doesn't show that they're right.", "quantities": [{"quantity": "the rock salt phase's energy over the wurtzite phase's, in meV per formula unit", "methods_and_checks": ["DFT, from structures that the learned potential PET-MAD proposed. Each semilocal functional has its own relaxations, and any other method is a single point on those of r²SCAN+rVV10. Rock salt's cations are always quasi-random. The nearest checks against measurements follow, for r²SCAN+rVV10. The dopant's share past which rock salt is lower than wurtzite, against where it first appears in films: 33% off on 4 values (mark 25%). This missed our marks. It's 49% against 35 to 40% in AlScN, 37% against 58% in ZnMgO, and 19% against 30% in AlCrN."], "members": [{"member": "n = 0 (Al32Sc16N48)", "r²SCAN+rVV10": 101.9, "r²SCAN": 147.4, "PBEsol": 26.4, "LDA": 3.3, "HSE06": 109.0}, {"member": "n = 4 (Al28Sc16Ga4N48)", "r²SCAN+rVV10": 140.2, "r²SCAN": 187.0, "PBEsol": 70.3, "LDA": 48.9, "HSE06": 153.6}, {"member": "n = 8 (Al24Sc16Ga8N48)", "r²SCAN+rVV10": 175.6, "r²SCAN": 223.7, "PBEsol": 111.8, "LDA": 92.2, "HSE06": 195.4}, {"member": "n = 12 (Al20Sc16Ga12N48)", "r²SCAN+rVV10": 208.7, "r²SCAN": 258.3, "PBEsol": 151.2, "LDA": 133.2, "HSE06": 235.5}, {"member": "n = 16 (Sc16Al16Ga16N48)", "r²SCAN+rVV10": 238.5, "r²SCAN": 289.4, "PBEsol": 187.9, "LDA": 171.6, "HSE06": 272.1}, {"member": "n = 24 (Ga24Sc16Al8N48)", "r²SCAN+rVV10": 300.2, "r²SCAN": 353.9, "PBEsol": 263.4, "LDA": 250.7, "HSE06": 347.9}], "agreement": {"margin": 2.0, "all methods": {"on_each_member's_sign": {"agree": 6, "disagree": 0}, "on_each_pair's_order": {"agree": 15, "disagree": 0}}, "r²SCAN against r²SCAN+rVV10": {"on_each_member's_sign": {"agree": 6, "disagree": 0}, "on_each_pair's_order": {"agree": 15, "disagree": 0}, "mean_difference": 49.1, "mean_absolute_difference_as_percent_of_the_mean_size": 25.3, "mean_absolute_difference_in_changes_between_members_as_percent_of_their_mean_size": 4.2}, "PBEsol against r²SCAN+rVV10": {"on_each_member's_sign": {"agree": 6, "disagree": 0}, "on_each_pair's_order": {"agree": 15, "disagree": 0}, "mean_difference": -59.0, "mean_absolute_difference_as_percent_of_the_mean_size": 30.4, "mean_absolute_difference_in_changes_between_members_as_percent_of_their_mean_size": 19.5}, "LDA against r²SCAN+rVV10": {"on_each_member's_sign": {"agree": 6, "disagree": 0}, "on_each_pair's_order": {"agree": 15, "disagree": 0}, "mean_difference": -77.5, "mean_absolute_difference_as_percent_of_the_mean_size": 39.9, "mean_absolute_difference_in_changes_between_members_as_percent_of_their_mean_size": 24.8}, "HSE06 against r²SCAN+rVV10": {"on_each_member's_sign": {"agree": 6, "disagree": 0}, "on_each_pair's_order": {"agree": 15, "disagree": 0}, "mean_difference": 24.7, "mean_absolute_difference_as_percent_of_the_mean_size": 12.7, "mean_absolute_difference_in_changes_between_members_as_percent_of_their_mean_size": 20.5}}}, {"quantity": "the wurtzite phase's gap, in eV", "methods_and_checks": ["DFT, from structures that the learned potential PET-MAD proposed. Each semilocal functional has its own relaxations, and any other method is a single point on those of r²SCAN+rVV10. The gap counts a defect's level. The nearest checks against measurements follow. The HSE06 gap, against AlScN, AlBN, AlYN and ZnMgO films: 12% off on 13 values (mark 10%); the changes are 39% off; 7 of 8 go the right way. This missed our marks."], "members": [{"member": "n = 0 (Al32Sc16N48)", "r²SCAN+rVV10": 3.7, "r²SCAN": 3.75, "PBEsol": 3.19, "LDA": 3.14, "HSE06": 4.58}, {"member": "n = 4 (Al28Sc16Ga4N48)", "r²SCAN+rVV10": 3.71, "r²SCAN": 3.76, "PBEsol": 3.22, "LDA": 3.17, "HSE06": 4.58}, {"member": "n = 8 (Al24Sc16Ga8N48)", "r²SCAN+rVV10": 3.7, "r²SCAN": 3.75, "PBEsol": 3.23, "LDA": 3.19, "HSE06": 4.58}, {"member": "n = 12 (Al20Sc16Ga12N48)", "r²SCAN+rVV10": 3.7, "r²SCAN": 3.72, "PBEsol": 3.18, "LDA": 3.22, "HSE06": 4.49}, {"member": "n = 16 (Sc16Al16Ga16N48)", "r²SCAN+rVV10": 3.54, "r²SCAN": 3.56, "PBEsol": 3.04, "LDA": 3.2, "HSE06": 4.34}, {"member": "n = 24 (Ga24Sc16Al8N48)", "r²SCAN+rVV10": 3.22, "r²SCAN": 3.23, "PBEsol": 2.75, "LDA": 2.94, "HSE06": 4.02}], "agreement": {"margin": 0.03, "all methods": {"on_each_member's_sign": {"agree": 6, "disagree": 0}, "on_each_pair's_order": {"agree": 5, "disagree": 3, "too_close_to_tell": 7}}, "r²SCAN against r²SCAN+rVV10": {"on_each_member's_sign": {"agree": 6, "disagree": 0}, "on_each_pair's_order": {"agree": 9, "disagree": 0, "too_close_to_tell": 6}, "mean_difference": 0.0333, "mean_absolute_difference_as_percent_of_the_mean_size": 0.9, "mean_absolute_difference_in_changes_between_members_as_percent_of_their_mean_size": 10.9}, "PBEsol against r²SCAN+rVV10": {"on_each_member's_sign": {"agree": 6, "disagree": 0}, "on_each_pair's_order": {"agree": 9, "disagree": 0, "too_close_to_tell": 6}, "mean_difference": -0.493, "mean_absolute_difference_as_percent_of_the_mean_size": 13.7, "mean_absolute_difference_in_changes_between_members_as_percent_of_their_mean_size": 13.0}, "LDA against r²SCAN+rVV10": {"on_each_member's_sign": {"agree": 6, "disagree": 0}, "on_each_pair's_order": {"agree": 5, "disagree": 1, "too_close_to_tell": 9}, "mean_difference": -0.452, "mean_absolute_difference_as_percent_of_the_mean_size": 12.6, "mean_absolute_difference_in_changes_between_members_as_percent_of_their_mean_size": 69.3}, "HSE06 against r²SCAN+rVV10": {"on_each_member's_sign": {"agree": 6, "disagree": 0}, "on_each_pair's_order": {"agree": 9, "disagree": 0, "too_close_to_tell": 6}, "mean_difference": 0.837, "mean_absolute_difference_as_percent_of_the_mean_size": 23.3, "mean_absolute_difference_in_changes_between_members_as_percent_of_their_mean_size": 25.9}}}, {"quantity": "the barrier to uniform reversal by the layered hexagonal structure, in meV per formula unit", "methods_and_checks": ["DFT, from structures that the learned potential PET-MAD proposed. Each semilocal functional has its own relaxations, and any other method is a single point on those of r²SCAN+rVV10. A barrier is its top over the starting state, so it leaves out the larger climb from any lower structure on the way. Barriers have no measured values. The nearest checks against measurements follow, for r²SCAN+rVV10. The steepest slope of a uniform reversal's energy against its polarisation, in stress-free cells, against alloy films' coercive fields: 4.0 times as large on 9 values (mark 50%). This missed our marks. In clamped AlScN it's 6 times. Films switch by nuclei and moving walls. That slope's relative changes, against those of coercive fields: the changes are 39% off; 12 of 14 go the right way. This met our marks."], "members": [{"member": "n = 0 (Al32Sc16N48)", "r²SCAN+rVV10": 81.8, "r²SCAN": 91.2, "PBEsol": 52.7, "LDA": 46.0, "HSE06": 80.3}, {"member": "n = 4 (Al28Sc16Ga4N48)", "r²SCAN+rVV10": 97.6, "r²SCAN": 107.6, "PBEsol": 68.2, "LDA": 61.7, "HSE06": 97.3}, {"member": "n = 8 (Al24Sc16Ga8N48)", "r²SCAN+rVV10": 120.6, "r²SCAN": 131.6, "PBEsol": 89.8, "LDA": 83.5, "HSE06": 121.5}, {"member": "n = 12 (Al20Sc16Ga12N48)", "r²SCAN+rVV10": 136.3, "r²SCAN": 147.7, "PBEsol": 106.2, "LDA": 100.2, "HSE06": 138.7}, {"member": "n = 16 (Sc16Al16Ga16N48)", "r²SCAN+rVV10": 149.6, "r²SCAN": 161.2, "PBEsol": 121.6, "LDA": 116.5, "HSE06": 153.6}, {"member": "n = 24 (Ga24Sc16Al8N48)", "r²SCAN+rVV10": 182.2, "r²SCAN": 193.8, "PBEsol": 158.3, "LDA": 155.6, "HSE06": 188.8}], "agreement": {"margin": 2.0, "all methods": {"on_each_member's_sign": {"agree": 6, "disagree": 0}, "on_each_pair's_order": {"agree": 15, "disagree": 0}}, "r²SCAN against r²SCAN+rVV10": {"on_each_member's_sign": {"agree": 6, "disagree": 0}, "on_each_pair's_order": {"agree": 15, "disagree": 0}, "mean_difference": 10.8, "mean_absolute_difference_as_percent_of_the_mean_size": 8.5, "mean_absolute_difference_in_changes_between_members_as_percent_of_their_mean_size": 2.4}, "PBEsol against r²SCAN+rVV10": {"on_each_member's_sign": {"agree": 6, "disagree": 0}, "on_each_pair's_order": {"agree": 15, "disagree": 0}, "mean_difference": -28.5, "mean_absolute_difference_as_percent_of_the_mean_size": 22.3, "mean_absolute_difference_in_changes_between_members_as_percent_of_their_mean_size": 6.1}, "LDA against r²SCAN+rVV10": {"on_each_member's_sign": {"agree": 6, "disagree": 0}, "on_each_pair's_order": {"agree": 15, "disagree": 0}, "mean_difference": -34.1, "mean_absolute_difference_as_percent_of_the_mean_size": 26.6, "mean_absolute_difference_in_changes_between_members_as_percent_of_their_mean_size": 9.1}, "HSE06 against r²SCAN+rVV10": {"on_each_member's_sign": {"agree": 6, "disagree": 0}, "on_each_pair's_order": {"agree": 15, "disagree": 0}, "mean_difference": 2.02, "mean_absolute_difference_as_percent_of_the_mean_size": 2.0, "mean_absolute_difference_in_changes_between_members_as_percent_of_their_mean_size": 8.1}}}, {"quantity": "the barrier on the lowest free path found, in meV per formula unit", "methods_and_checks": ["DFT, from structures that the learned potential PET-MAD proposed. Each semilocal functional has its own relaxations, and any other method is a single point on those of r²SCAN+rVV10. A barrier is its top over the starting state, so it leaves out the larger climb from any lower structure on the way. On a free path the rows of atoms needn't reverse in step, so its barrier depends on the cell's size. The main method is r²SCAN+rVV10. The other methods have only the saddle that is highest in the main one. Barriers have no measured values. The nearest checks against measurements follow, for r²SCAN+rVV10. The steepest slope of a uniform reversal's energy against its polarisation, in stress-free cells, against alloy films' coercive fields: 4.0 times as large on 9 values (mark 50%). This missed our marks. In clamped AlScN it's 6 times. Films switch by nuclei and moving walls. That slope's relative changes, against those of coercive fields: the changes are 39% off; 12 of 14 go the right way. This met our marks."], "members": [{"member": "n = 0 (Al32Sc16N48)", "r²SCAN+rVV10": 60.0, "r²SCAN": 58.1, "PBEsol": 56.9, "HSE06": 56.9}, {"member": "n = 4 (Al28Sc16Ga4N48)", "r²SCAN+rVV10": 65.6, "r²SCAN": 63.5, "PBEsol": 62.1, "LDA": 62.5, "HSE06": 62.3}, {"member": "n = 8 (Al24Sc16Ga8N48)", "r²SCAN+rVV10": 70.2, "r²SCAN": 67.9, "PBEsol": 66.4, "LDA": 68.1, "HSE06": 66.7}, {"member": "n = 12 (Al20Sc16Ga12N48)", "r²SCAN+rVV10": 70.1, "r²SCAN": 68.0, "PBEsol": 66.0, "LDA": 67.8, "HSE06": 66.8}, {"member": "n = 16 (Sc16Al16Ga16N48)", "r²SCAN+rVV10": 72.8, "r²SCAN": 70.4, "PBEsol": 68.3, "LDA": 70.5, "HSE06": 69.1}, {"member": "n = 24 (Ga24Sc16Al8N48)", "r²SCAN+rVV10": 79.4, "r²SCAN": 75.7, "PBEsol": 74.5, "LDA": 78.6, "HSE06": 73.7}]}, {"quantity": "the polarisation that reverses by the layered hexagonal structure, in μC/cm²", "methods_and_checks": ["DFT, from structures that the learned potential PET-MAD proposed. Each semilocal functional has its own relaxations, and any other method is a single point on those of r²SCAN+rVV10. The nearest checks against measurements follow, for r²SCAN+rVV10. The polarisation, against the remanent one of AlScN, AlBN, AlYN, AlGdN, GaScN and ZnMgO films: 7% off on 15 values (mark 10%); the changes are 37% off; 6 of 6 go the right way. This met our marks."], "members": [{"member": "n = 0 (Al32Sc16N48)", "r²SCAN+rVV10": 110.5, "r²SCAN": 111.3, "PBEsol": 108.4, "LDA": 108.6}, {"member": "n = 4 (Al28Sc16Ga4N48)", "r²SCAN+rVV10": 111.6, "r²SCAN": 112.3, "PBEsol": 110.2, "LDA": 110.6}, {"member": "n = 8 (Al24Sc16Ga8N48)", "r²SCAN+rVV10": 112.8, "r²SCAN": 113.4, "PBEsol": 111.9, "LDA": 112.6}, {"member": "n = 12 (Al20Sc16Ga12N48)", "r²SCAN+rVV10": 113.9, "r²SCAN": 114.3, "PBEsol": 113.3, "LDA": 114.3}, {"member": "n = 16 (Sc16Al16Ga16N48)", "r²SCAN+rVV10": 114.6, "r²SCAN": 115.0, "PBEsol": 114.4, "LDA": 115.6}, {"member": "n = 24 (Ga24Sc16Al8N48)", "r²SCAN+rVV10": 116.1, "r²SCAN": 116.3, "PBEsol": 116.1, "LDA": 117.7}], "agreement": {"margin": 0.3, "all methods": {"on_each_member's_sign": {"agree": 6, "disagree": 0}, "on_each_pair's_order": {"agree": 15, "disagree": 0}}, "r²SCAN against r²SCAN+rVV10": {"on_each_member's_sign": {"agree": 6, "disagree": 0}, "on_each_pair's_order": {"agree": 15, "disagree": 0}, "mean_difference": 0.517, "mean_absolute_difference_as_percent_of_the_mean_size": 0.5, "mean_absolute_difference_in_changes_between_members_as_percent_of_their_mean_size": 10.8}, "PBEsol against r²SCAN+rVV10": {"on_each_member's_sign": {"agree": 6, "disagree": 0}, "on_each_pair's_order": {"agree": 15, "disagree": 0}, "mean_difference": -0.867, "mean_absolute_difference_as_percent_of_the_mean_size": 0.8, "mean_absolute_difference_in_changes_between_members_as_percent_of_their_mean_size": 37.8}, "LDA against r²SCAN+rVV10": {"on_each_member's_sign": {"agree": 6, "disagree": 0}, "on_each_pair's_order": {"agree": 15, "disagree": 0}, "mean_difference": -0.0167, "mean_absolute_difference_as_percent_of_the_mean_size": 0.9, "mean_absolute_difference_in_changes_between_members_as_percent_of_their_mean_size": 63.3}}}]}